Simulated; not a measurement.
{"formula": "KYb3F10", "space_group": "Fm-3m", "property": "lattice thermal conductivity", "of": {"temperature_K": 600}, "method": {"name": "the phonons' Boltzmann equation with three-phonon, four-phonon and isotope scattering but none by spins, and wave-like tunnelling between branches, on forces from r²SCAN", "program": "The DFT code, phono3py 4.13 and FourPhonon 1.3, with our own scripts for the force constants", "known_error": "In our test of r²SCAN near 300 K on 7 crystals with such strongly damped phonons, it was typically a factor of 1.4 from the measured value, and mostly too low. None of those was a metal or a magnet, or held hydrogen."}, "notes": ["The conductivity is a mean over directions, for the perfect lattice as it is at 0 K, whether or not that survives to this temperature.", "The force constants were fitted to the forces in 28 randomly displaced supercells, with Born charges found by perturbation theory with PBEsol+U, on the crystal as relaxed in that, with a U of 5.4 eV on Yb.", "The forces are those of the ferromagnetic state that was calculated, at 0 K. Heat that the spins carry is left out, and so is their scattering of phonons. That scattering would lower the lattice's part, above all where the spins are disordered. In our test at 300 K, MnF₂, MnO and MnTe, and NiO and Fe₂O₃ with a U, came out at 0.7 to 1.4 times their measured conductivities, but Cr₂O₃ at 3.4 times.", "The strongest bonds set the cubic forces' share, which says little of a loosely held atom.", "The carriers' medians are weighted by the heat that each mode carries, and that of the free path needn't be the product of the other two. These medians follow whichever modes still carry the heat, so more scattering can raise them.", "Branches are counted from the lowest at each wavevector.", "The phonons' mesh has 125 wavevectors, and a listed mode's share of the heat is that of all its equivalent wavevectors together. The modes nearest Γ also stand for the longer waves that the mesh misses, so their shares, and those of the lowest frequencies, depend on the mesh. The four-phonon rates are sampled at random, so the lifetime and share of a mode that is scattered mostly that way can be far off.", "Tunnelling between branches is in the conductivity, and is left out of the shares of the heat and of the medians.", "An element's sites are numbered in the order in which the structure lists them.", "The heat capacity and the diffusivity too are the vibrations' alone.", "Wavevectors q are in the reciprocal axes of the conventional cell.", "The values leave out spin–orbit coupling.", "The remaining notes are on the crystal's structure and ground state.", "r²SCAN binds trivalent Yb too weakly, by about 0.6 eV for each Yb atom beyond its usual error, and divalent YbCl₂ by 0.4, in our tests against measurement. It also puts Yb's filled 4f levels too high, which narrows the gap of a compound of divalent Yb or closes it.", "Beside the open 4f shell of trivalent Ce, Eu or Yb, the gap in r²SCAN usually opens at the 4f levels, and was 4 to 8 times too narrow in our tests on five oxides.", "With spin–orbit coupling a gap in r²SCAN is usually too narrow, so it needn't be nearer the real one than the gap without.", "r²SCAN can choose the wrong magnetic order, or give one to a crystal that really has none."], "caution": "Some of these results are doubtful; see the notes after them.", "values": {"conductivity_W_per_m_K": 1.7, "isotopically_pure_conductivity_W_per_m_K": 1.7, "conductivity_in_100_nm_grains_W_per_m_K": 1.5, "frequency_below_which_heat_is_carried_in_100_nm_grains_cm-1": {"50%": 50, "90%": 137}, "percent_of_heat_by_the_lowest_three_branches_in_100_nm_grains": 63, "lattice_thermal_diffusivity_mm2_per_s": 0.56, "isochoric_heat_capacity_MJ_per_m3_K": 3.03, "heat_carriers": {"median_free_path_nm": 12, "median_speed_km_per_s": 2.4, "median_lifetime_ps": 4.2, "percent_of_heat_capacity_that_carries_half_the_heat": 0.65}, "frequency_below_which_heat_is_carried_cm-1": {"50%": 49, "90%": 127}, "percent_of_heat_by_frequency_cm-1": {"0 to 50": 53, "50 to 75": 26, "75 to 100": 8, "100 to 125": 2, "125 to 150": 3, "150 to 175": 1, "175 to 200": 1, "200 to 225": 1, "over 225": 4}, "percent_of_heat_by_branch": {"1": 25, "2": 28, "3": 14, "4": 10, "5": 1, "6": 6, "7 to 84": 16}, "modes_that_carry_the_most_heat": [{"branch": 3, "at": "q = (1/5, 1/5, 1/5)", "equivalent_wavevectors": 8, "frequency_cm-1": 50, "speed_km_per_s": 4.7, "lifetime_ps": 4.3, "percent_of_heat": 10.4}, {"branch": 1, "at": "q = (1/5, 1/5, 1/5)", "equivalent_wavevectors": 8, "frequency_cm-1": 26, "speed_km_per_s": 2.4, "lifetime_ps": 15, "percent_of_heat": 9.9}, {"branch": 2, "at": "q = (1/5, 1/5, 1/5)", "equivalent_wavevectors": 8, "frequency_cm-1": 26, "speed_km_per_s": 2.4, "lifetime_ps": 15, "percent_of_heat": 9.9}, {"branch": 2, "at": "q = (3/5, 1/5, 1/5)", "equivalent_wavevectors": 24, "frequency_cm-1": 51, "speed_km_per_s": 2.4, "lifetime_ps": 4.4, "percent_of_heat": 6.1}, {"branch": 4, "at": "q = (2/5, 0, 0)", "equivalent_wavevectors": 6, "frequency_cm-1": 56, "speed_km_per_s": 4.6, "lifetime_ps": 3.4, "percent_of_heat": 5.6}, {"branch": 1, "at": "q = (2/5, 2/5, 0)", "equivalent_wavevectors": 12, "frequency_cm-1": 42, "speed_km_per_s": 2.2, "lifetime_ps": 8.3, "percent_of_heat": 5.3}, {"branch": 2, "at": "q = (2/5, 0, 0)", "equivalent_wavevectors": 6, "frequency_cm-1": 31, "speed_km_per_s": 2.5, "lifetime_ps": 8.4, "percent_of_heat": 4.3}, {"branch": 1, "at": "q = (2/5, 0, 0)", "equivalent_wavevectors": 6, "frequency_cm-1": 31, "speed_km_per_s": 2.5, "lifetime_ps": 8.4, "percent_of_heat": 4.3}], "heat_capacity_weighted_anharmonic_linewidth_percent_of_frequency": 8.0, "cubic_forces_at_classical_thermal_displacements_percent_of_harmonic": 26, "four_phonon_percent_of_heat_carrying_phonons_scattering": 17, "tunnelling_percent_of_conductivity": 32}, "structure": {"cell": {"a": 11.385}, "sites": [["K", "8c", 0.25, 0.25, 0.25], ["Yb", "24e", 0.2597, 0, 0], ["F", "32f", 0.3877, 0.3877, 0.3877], ["F", "48h", 0, 0.1655, 0.1655]], "relaxed_in": "r²SCAN", "starting_structure": "a measured one from the Crystallography Open Database"}, "ground_state": {"method": "r²SCAN", "program": "dft", "energy_above_hull_meV_per_atom": 0, "magnetic_order": "ferromagnetic", "kind_of_order_is_decided_in_this_method": false}, "notes_on_the_results": {"notes": ["The conductivity would be 17% higher without four-phonon scattering, and unchanged in the relaxation-time approximation.", "Our own correction for the longest sound waves, which phono3py's mesh samples poorly, gives 15% of the conductivity.", "The grains' walls are taken to scatter every phonon. The conductivity in grains includes 0.54 W/(m K) of tunnelling, which was calculated again with the walls' scattering added to the modes' widths.", "Tunnelling isn't calculated again for the mean values without four-phonon scattering and with one isotope of each element, but is held at 0.54 W/(m K).", "By the fitted force constants, the lowest optical mode at Γ is 52 cm⁻¹, with 73% of its kinetic energy on Yb and 27% on F (24% on F2); and the lowest mode of the waves that double the cell, at X, is 51 cm⁻¹, moving the atoms mostly across the wavevector, with 74% of its kinetic energy on Yb and 26% on F (23% on F2). A mode can be low because its atoms are heavy, so these shares needn't show which atom is held most loosely.", "At 600 K its phonons are strongly damped. Heat then also shifts their frequencies, which is left out, and can change the value by a third or more.", "The fitted force constants give no imaginary phonon.", "Its stability wasn't tested further by a spectrum from frozen waves.", "The remaining notes are on the crystal's structure and ground state.", "The magnetic order is undecided, since the lowest states are too close to rank with confidence.", "The ground state's band edges weren't searched for again with spin–orbit coupling, so its gap with that may be too wide."]}, "run_times": {"this_property": ["Drawing of randomly displaced supercells: 2 s on 4 vCPUs (AMD EPYC).", "r²SCAN single point, 32 runs (spin-polarised): from 46 s (84 atoms, 4 k-points) to 8.8 min (140 atoms, 12 k-points) on 16 vCPUs, summing to 86 min.", "PBEsol+U single point, 3 runs (28 atoms, spin-polarised): from 18 s (3×3×3 k-mesh) to 40 s (5×5×5 k-mesh) on 4 vCPUs (AMD EPYC), summing to 79 s.", "PBEsol+U search for the lowest filling of the orbitals (28 atoms, 2×2×2 k-mesh, spin-polarised, light settings): 5.2 min on 4 vCPUs (AMD EPYC).", "PBEsol+U relaxation (28 atoms, 3×3×3 k-mesh, spin-polarised, 5 steps): 69 s on 4 vCPUs (AMD EPYC).", "PBEsol+U single point with band energies (28 atoms, 5×5×5 k-mesh, bands at 22 k-points, spin-polarised): 21 s on 16 vCPUs (AMD EPYC).", "PBEsol+U single point with band energies (28 atoms, 5×5×5 k-mesh, bands at 2 k-points, spin-polarised): 37 s on 4 vCPUs (AMD EPYC).", "PBEsol+U DFPT permittivity and Born charges with their ground state (28 atoms, 4×4×4 k-mesh, 4×4×4 k-mesh for the field's response in a reduced basis, spin-polarised): 5.3 min on 16 vCPUs (AMD EPYC).", "phono3py and FourPhonon, phonon Boltzmann transport with three-phonon scattering and randomly sampled four-phonon processes, after a fit of force constants to given forces (28 atoms, 125 three-phonon q-points): 2.4 min on 16 vCPUs (Intel Xeon).", "Together these used 26 vCPU-hours."]}}